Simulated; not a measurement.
{"formula": "CaLa2RhO6", "space_group": "P2_1/c", "property": "electric field gradients and quadrupole couplings", "method": {"name": "r²SCAN", "program": "dft", "known_error": "In our tests on 74 crystals, none a known magnet or with a U, 83 quadrupole couplings lay typically 10% from the measured ones, but small ones can be far off, and in four salts with nearly degenerate d orbitals Fe's Mössbauer splittings were mostly 1.6 to 3 times too large."}, "notes": ["The gradients are for atoms at rest. Vzz is the tensor's principal value of largest size. A coupling is the size of eQVzz/h, for the isotope's tabulated quadrupole moment Q (Stone, IAEA, INDC(NDS)-0833, 2021). A site's number counts its element's sites in the structure's order.", "The gradients are those of the magnetic state, whose order, uneven filling of the orbitals or slight distortion can give a site a gradient or an asymmetry that the structure's symmetry forbids. Where it makes a site's atoms differ, the largest is given. An NQR line leaves out the hyperfine field of that order, which would split it.", "The remaining notes are on the crystal's structure and ground state.", "r²SCAN can choose the wrong magnetic order, or give one to a crystal that really has none."], "caution": "Some of these results are doubtful; see the notes after them.", "values": {"sites": {"Ca": {"Vzz_1e21_V_per_m2": -0.81, "asymmetry": 0.71, "isotope": "43Ca", "quadrupole_coupling_size_MHz": 0.801, "highest_NQR_line_MHz": 0.163}, "La": {"Vzz_1e21_V_per_m2": -12.0, "asymmetry": 0.26, "Vzz_axis": "at 71° to its shortest bond (to O)", "isotope": "139La", "quadrupole_coupling_size_MHz": 59.7, "highest_NQR_line_MHz": 12.7}, "Rh": {"Vzz_1e21_V_per_m2": -17.6, "asymmetry": 0.19}, "O1": {"Vzz_1e21_V_per_m2": 7.22, "asymmetry": 0.6, "isotope": "17O", "quadrupole_coupling_size_MHz": 4.47, "highest_NQR_line_MHz": 1.26}, "O2": {"Vzz_1e21_V_per_m2": 6.76, "asymmetry": 0.91, "isotope": "17O", "quadrupole_coupling_size_MHz": 4.19, "highest_NQR_line_MHz": 1.12}, "O3": {"Vzz_1e21_V_per_m2": 8.01, "asymmetry": 0.48, "isotope": "17O", "quadrupole_coupling_size_MHz": 4.96, "highest_NQR_line_MHz": 1.43}}}, "structure": {"cell": {"a": 5.667, "b": 5.949, "c": 9.815, "beta": 124.4}, "sites": [["Ca", "2a", 0, 0, 0], ["La", "4e", 0.2678, 0.0577, 0.7502], ["Rh", "2d", 0.5, 0, 0.5], ["O", "4e", 0.1616, 0.0413, 0.2697], ["O", "4e", 0.2683, 0.6859, 0.0514], ["O", "4e", 0.3805, 0.214, 0.0638]], "relaxed_in": "r²SCAN", "starting_structure": "a calculated one from the Alexandria database"}, "ground_state": {"method": "r²SCAN", "program": "dft", "energy_above_hull_meV_per_atom": 2, "magnetic_order": "ferromagnetic"}, "notes_on_the_results": {"notes": ["Where the asymmetry is near 1, Vzz's sign and axis say little.", "The remaining notes are on the crystal's structure and ground state.", "Without a U, the gap in r²SCAN of a compound with moments on an open d shell can be several times too narrow.", "The ground state leaves out spin–orbit coupling, which is strong on Rh, and can change or remove the moments, and with them the order and any gap."]}, "run_times": {"this_property": ["r²SCAN single point with electric field gradients (20 atoms, 192 k-points, spin-polarised): 45 s on 16 vCPUs (AMD EPYC)."]}}